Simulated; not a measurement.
{"material": "Ni₄B₃ on GaN(10-10)", "family": "contacts to nitride semiconductors", "design": {"semiconductor": "GaN", "face": "(10-10)", "contact": "Ni4B3"}, "name": "Ni₄B₃ on GaN(10-10)", "semiconductor": "GaN", "semiconductor_face": "(10-10)", "contact": "Ni4B3", "contact_structure": "relaxed from COD 1510942", "contact_space_group": "C2/c", "spin": "none, so any magnetic order is left out", "terminating_element": null, "segregated_element": null, "method": "Periodic cells of alternating semiconductor and contact, each with two interfaces and its own orientation of the contact, which takes the strain. The learned potential PET-MAD chose each cell's endings and arrangement. Our DFT code then relaxed all but the semiconductor's middle in r²SCAN (PAW, 480 eV). A barrier joins r²SCAN's Fermi level to the bulk's HSE06 band edges through the electrostatic potential in that middle, with spin–orbit coupling in the valence edge. It and the interface energy are means of the cell's two interfaces. The interface energy is against the bulk semiconductor and the strained contact, whose strain energy is the learned potential's, at the chemical potentials given, which are in the middle of any range that is left free, and against the pure element for any added atoms. That with no reservoir has each cell at the potentials that favour it least, of those that the two crystals allow. A relaxation has settled once its forces are under 0.12 eV/Å and the next step promises under 0.03 eV, or once they are under 0.35 eV/Å and two steps have gained under 0.03 eV.", "check_against_measurements": {"summary": "This method failed its comparison with measurements on such contacts. Against published electron barriers of 13 contacts on GaN and AlN, it was 1.16 eV off (root mean square), though studies of n-type and p-type layers differ by more than that among themselves. Within one study, the difference between two contacts was 1.00 eV off, which is worse than the 0.42 eV of predicting none. AlGaN₂, BN, most compounds and interface energies are unchecked. That comparison came before the search was made to favour stoichiometric faces, and a rerun of most of its cases was still worse than predicting none. The calculated gaps of GaN and AlN are 3.15 and 5.61 eV, against a measured 3.43 (Liu et al., MRS Proceedings) and 6.02 (Physical Review B 82, 075208, 2010). So these values are this method's, and aren't known to be a real contact's.", "properties": {}}, "notes": ["every interface is clean and at 0 K; the search lets the outer 3 to 4 Å of each crystal mix, which for a reactive metal can take up most or all of the contact, as that may be only 11 Å thick", "the search is short and can miss the lowest arrangement, and the barriers have no image lowering or band bending", "the k-mesh is shifted to leave out the zone's centre, so states at a band's very edge aren't sampled; a negative barrier means that the Fermi level lies in the band, and its size is rough", "VASP supplied the band edges' small steps from the k-mesh to the true extrema, and the spin–orbit shift", "in choosing the cells, any more or less N than a stoichiometric face has was priced at whichever end of the semiconductor's range of chemical potentials favours it least"], "electron_barrier_eV": 0.95, "hole_barrier_eV": 2.2, "hse06_band_gap_eV": 3.15, "interface_energy_J_per_m2": 1.72, "interface_energy_with_no_reservoir_J_per_m2": 1.77, "values_are": "means over the cells", "cells_without_a_result": 0, "barrier_standard_error_eV": 0.19, "barrier_standard_error_is": "from the 0.27 eV by which such a contact's cells usually scatter", "chemical_potentials_against_the_elements_eV": {"Ga": -0.65, "N": -0.65, "Ni": -0.24, "B": -0.33}, "cells": [{"contact_face": "(001)", "contact_strains_percent": [7.0, 1.2], "area_angstrom2": 33.1, "formula": "B22Ga32N32Ni29", "electron_barrier_eV": 0.84, "hole_barrier_eV": 2.31, "interface_energy_J_per_m2": 1.64, "rough_electron_barriers_at_the_semiconductors_upper_and_lower_faces_from_the_field_in_its_middle_eV": [1.08, 0.61], "k_mesh": [6, 4, 1], "largest_force_eV_per_angstrom": 0.095, "relaxation_settled": true, "thickest_mixed_layer_angstrom": 0.0, "contact_atoms": 51, "contact_atoms_over_3.6_angstrom_from_the_semiconductors": 33, "structure_from_the_learned_potential": {"lattice_angstrom": [[0.0, 5.194, 0.0], [-6.377, 0.0, 0.0], [3.036, -0.108, 35.801]], "species": ["Ni", "Ni", "B", "B", "Ni", "Ni", "Ni", "B", "B", "Ni", "Ni", "Ni", "B", "B", "Ga", "Ga", "N", "N", "N", "N", "Ga", "Ga", "Ga", "Ga", "N", "N", "N", "N", "Ga", "Ga", "Ga", "N", "Ga", "N", "Ga", "N", "Ga", "N", "Ga", "N", "Ga", "N", "Ga", "N", "Ga", "N", "Ga", "N", "Ga", "N", "Ga", "N", "Ga", "N", "Ga", "N", "Ga", "N", "Ga", "N", "Ga", "N", "Ga", "Ga", "N", "N", "N", "N", "Ga", "Ga", "Ga", "Ga", "N", "N", "N", "N", "Ga", "Ga", "B", "Ni", "B", "Ni", "Ni", "Ni", "B", "B", "Ni", "Ni", "Ni", "B", "B", "Ni", "Ni", "B", "B", "Ni", "Ni", "Ni", "Ni", "B", "B", "Ni", "Ni", "B", "B", "Ni", "Ni", "B", "B", "Ni", "Ni", "Ni", "Ni", "B", "B"], "cartesian_positions_angstrom": [[-0.423, 3.03, -14.418], [-3.583, 0.463, -14.362], [-2.337, 2.237, -14.099], [-5.552, 4.804, -14.051], [-1.033, 0.506, -13.764], [-4.3, 3.047, -13.704], [-2.363, 4.001, -12.714], [-1.05, 2.204, -12.66], [-4.277, 4.812, -12.655], [-5.434, 1.219, -12.464], [-6.18, 3.853, -12.268], [-2.934, 1.441, -12.173], [-4.527, 2.752, -11.51], [-1.642, 2.908, -11.255], [-4.804, 0.089, -10.283], [-1.655, 0.085, -10.255], [-4.73, 3.256, -10.146], [-1.584, 3.285, -9.892], [-0.028, 0.641, -9.273], [-3.235, 0.63, -9.216], [-6.318, 2.573, -9.154], [-3.202, 2.564, -9.092], [-0.008, 5.188, -7.392], [-3.202, 5.18, -7.357], [-6.35, 3.232, -7.35], [-3.198, 3.232, -7.309], [-1.596, 0.633, -6.466], [-4.798, 0.634, -6.456], [-1.581, 2.591, -6.425], [-4.785, 2.587, -6.396], [-4.786, 0.002, -4.596], [-4.784, 3.241, -4.589], [-1.593, 0.003, -4.601], [-1.591, 3.238, -4.606], [0.0, 2.599, -3.682], [0.0, 0.642, -3.682], [-3.188, 2.599, -3.682], [-3.188, 0.642, -3.682], [-3.188, 0.002, -1.841], [-3.188, 3.239, -1.841], [0.0, 0.002, -1.841], [0.0, 3.239, -1.841], [-4.783, 2.599, -0.92], [-4.783, 0.642, -0.92], [-1.594, 2.599, -0.92], [-1.594, 0.642, -0.92], [-1.594, 0.002, 0.92], [-1.594, 3.239, 0.92], [-4.783, 0.002, 0.92], [-4.783, 3.239, 0.92], [-3.188, 2.599, 1.841], [-3.188, 0.642, 1.841], [0.0, 2.599, 1.841], [0.0, 0.642, 1.841], [0.0, 0.002, 3.682], [0.0, 3.239, 3.682], [-3.188, 0.002, 3.682], [-3.188, 3.239, 3.682], [-1.594, 2.6, 4.601], [-1.598, 0.643, 4.596], [-4.781, 2.602, 4.598], [-4.781, 0.645, 4.595], [-4.772, 5.201, 6.419], [-1.607, 5.196, 6.422], [-4.778, 3.244, 6.449], [-1.593, 3.24, 6.454], [-0.005, 0.647, 7.306], [-3.188, 0.648, 7.361], [-6.369, 2.596, 7.36], [-3.188, 2.604, 7.372], [-6.345, 5.186, 9.103], [-3.232, 5.206, 9.2], [-6.36, 3.243, 9.22], [-3.178, 3.265, 9.226], [-4.807, 0.724, 10.01], [-1.587, 0.665, 10.042], [-1.578, 2.68, 10.186], [-4.758, 2.661, 10.221], [-1.274, 0.239, 11.363], [-5.597, 0.44, 11.693], [-2.499, 3.022, 12.236], [-0.666, 3.781, 12.404], [-3.598, 1.39, 12.58], [-4.38, 3.719, 12.687], [-2.449, 4.797, 12.834], [-5.595, 2.08, 12.868], [-1.177, 1.3, 13.042], [-5.55, 0.373, 14.103], [-2.443, 3.132, 14.207], [-4.339, 2.141, 14.391], [-1.132, 4.796, 14.42], [-6.228, 3.015, 14.611], [-3.057, 0.38, 14.687], [-6.244, 4.736, 15.783], [-3.076, 2.114, 15.798], [-4.335, 3.807, 16.096], [-1.138, 1.238, 16.09], [-4.967, 1.312, 16.321], [-1.754, 3.919, 16.396], [-3.038, 0.383, 16.663], [-6.226, 2.979, 16.64], [-6.224, 4.709, 17.785], [-3.058, 2.095, 17.787], [-5.004, 2.922, 18.039], [-1.799, 0.327, 18.042], [-3.73, 4.691, 18.338], [-0.559, 2.109, 18.336], [-0.597, 0.356, 19.449], [-3.79, 2.955, 19.43], [-5.055, 1.27, 19.783], [-1.854, 3.859, 19.838], [-5.669, 3.788, 20.002], [-2.47, 1.17, 19.999], [-3.756, 4.713, 20.342], [-0.58, 2.125, 20.353]]}, "structure_relaxed_in_r2scan": {"lattice_angstrom": [[0.0, 5.194, 0.0], [-6.377, 0.0, 0.0], [3.042, -0.176, 35.819]], "species": ["Ni", "Ni", "B", "B", "Ni", "Ni", "Ni", "B", "B", "Ni", "Ni", "Ni", "B", "B", "Ga", "Ga", "N", "N", "N", "N", "Ga", "Ga", "Ga", "Ga", "N", "N", "N", "N", "Ga", "Ga", "Ga", "N", "Ga", "N", "Ga", "N", "Ga", "N", "Ga", "N", "Ga", "N", "Ga", "N", "Ga", "N", "Ga", "N", "Ga", "N", "Ga", "N", "Ga", "N", "Ga", "N", "Ga", "N", "Ga", "N", "Ga", "N", "Ga", "Ga", "N", "N", "N", "N", "Ga", "Ga", "Ga", "Ga", "N", "N", "N", "N", "Ga", "Ga", "B", "Ni", "B", "Ni", "Ni", "Ni", "B", "B", "Ni", "Ni", "Ni", "B", "B", "Ni", "Ni", "B", "B", "Ni", "Ni", "Ni", "Ni", "B", "B", "Ni", "Ni", "B", "B", "Ni", "Ni", "B", "B", "Ni", "Ni", "Ni", "Ni", "B", "B"], "cartesian_positions_angstrom": [[-0.462, 3.042, -14.428], [-3.608, 0.463, -14.367], [-2.331, 2.194, -14.089], [-5.533, 4.792, -14.054], [-1.019, 0.463, -13.748], [-4.276, 3.031, -13.717], [-2.367, 3.986, -12.687], [-1.04, 2.17, -12.667], [-4.272, 4.814, -12.651], [-5.424, 1.222, -12.444], [-6.165, 3.802, -12.3], [-2.901, 1.4, -12.167], [-4.534, 2.777, -11.527], [-1.62, 2.876, -11.269], [-4.82, 0.102, -10.295], [-1.686, 0.117, -10.296], [-4.701, 3.26, -10.136], [-1.577, 3.299, -9.917], [-0.048, 0.659, -9.275], [-3.25, 0.646, -9.193], [-6.305, 2.593, -9.167], [-3.189, 2.579, -9.095], [-0.015, 5.202, -7.406], [-3.205, 5.194, -7.36], [-6.35, 3.245, -7.354], [-3.193, 3.244, -7.303], [-1.597, 0.641, -6.458], [-4.805, 0.642, -6.451], [-1.579, 2.597, -6.43], [-4.784, 2.594, -6.404], [-4.788, 0.003, -4.6], [-4.784, 3.243, -4.588], [-1.592, 0.004, -4.604], [-1.59, 3.24, -4.604], [0.0, 2.599, -3.682], [0.0, 0.642, -3.682], [-3.188, 2.599, -3.682], [-3.188, 0.642, -3.682], [-3.188, 0.002, -1.841], [-3.188, 3.239, -1.841], [0.0, 0.002, -1.841], [0.0, 3.239, -1.841], [-4.783, 2.599, -0.92], [-4.783, 0.642, -0.92], [-1.594, 2.599, -0.92], [-1.594, 0.642, -0.92], [-1.594, 0.002, 0.92], [-1.594, 3.239, 0.92], [-4.783, 0.002, 0.92], [-4.783, 3.239, 0.92], [-3.188, 2.599, 1.841], [-3.188, 0.642, 1.841], [0.0, 2.599, 1.841], [0.0, 0.642, 1.841], [0.0, 0.002, 3.682], [0.0, 3.239, 3.682], [-3.188, 0.002, 3.682], [-3.188, 3.239, 3.682], [-1.595, 2.599, 4.605], [-1.598, 0.643, 4.59], [-4.781, 2.6, 4.602], [-4.78, 0.644, 4.592], [-4.774, 5.198, 6.424], [-1.61, 5.193, 6.422], [-4.776, 3.242, 6.445], [-1.592, 3.238, 6.451], [-0.01, 0.647, 7.299], [-3.188, 0.646, 7.357], [-6.367, 2.596, 7.366], [-3.187, 2.601, 7.379], [-6.359, 5.189, 9.105], [-3.234, 5.207, 9.205], [-6.353, 3.248, 9.214], [-3.174, 3.265, 9.222], [-4.822, 0.721, 9.985], [-1.594, 0.66, 10.048], [-1.569, 2.68, 10.198], [-4.75, 2.656, 10.238], [-1.27, 0.238, 11.381], [-5.604, 0.444, 11.695], [-2.502, 3.034, 12.238], [-0.681, 3.765, 12.416], [-3.608, 1.406, 12.58], [-4.392, 3.723, 12.678], [-2.461, 4.782, 12.832], [-5.597, 2.084, 12.88], [-1.184, 1.291, 13.043], [-5.564, 0.373, 14.093], [-2.46, 3.127, 14.219], [-4.345, 2.114, 14.393], [-1.128, 4.763, 14.406], [-6.227, 2.997, 14.624], [-3.058, 0.386, 14.671], [-6.252, 4.748, 15.776], [-3.085, 2.131, 15.799], [-4.347, 3.85, 16.101], [-1.153, 1.268, 16.104], [-4.966, 1.325, 16.312], [-1.748, 3.943, 16.398], [-3.047, 0.415, 16.654], [-6.234, 3.004, 16.639], [-6.208, 4.759, 17.778], [-3.039, 2.144, 17.783], [-4.991, 3.001, 18.028], [-1.787, 0.41, 18.03], [-3.676, 4.694, 18.333], [-0.509, 2.117, 18.34], [-0.584, 0.329, 19.461], [-3.779, 2.933, 19.438], [-5.046, 1.219, 19.818], [-1.851, 3.813, 19.87], [-5.647, 3.777, 19.969], [-2.448, 1.159, 19.967], [-3.733, 4.683, 20.343], [-0.553, 2.079, 20.36]]}}, {"contact_face": "(001)", "contact_strains_percent": [6.4, 1.7], "area_angstrom2": 66.2, "formula": "B56Ga64N64Ni72", "electron_barrier_eV": 1.06, "hole_barrier_eV": 2.1, "interface_energy_J_per_m2": 1.8, "rough_electron_barriers_at_the_semiconductors_upper_and_lower_faces_from_the_field_in_its_middle_eV": [0.89, 1.22], "k_mesh": [4, 4, 1], "largest_force_eV_per_angstrom": 0.104, "relaxation_settled": true, "thickest_mixed_layer_angstrom": 0.0, "contact_atoms": 128, "contact_atoms_over_3.6_angstrom_from_the_semiconductors": 96, "structure_from_the_learned_potential": {"lattice_angstrom": [[6.377, 5.194, 0.0], [-6.377, 5.194, 0.0], [5.173, 0.652, 39.287]], "species": ["Ni", "Ni", "Ni", "Ni", "B", "B", "B", "B", "Ni", "Ni", "Ni", "Ni", "Ni", "B", "B", "Ni", "Ni", "B", "B", "Ni", "Ni", "Ni", "Ni", "B", "B", "Ni", "B", "B", "Ga", "Ga", "Ga", "N", "N", "N", "Ga", "N", "N", "Ga", "N", "Ga", "N", "N", "Ga", "Ga", "Ga", "Ga", "N", "Ga", "Ga", "N", "N", "N", "N", "N", "N", "N", "Ga", "Ga", "Ga", "Ga", "Ga", "N", "Ga", "N", "Ga", "N", "Ga", "N", "Ga", "N", "Ga", "N", "Ga", "N", "Ga", "N", "Ga", "N", "Ga", "N", "Ga", "N", "Ga", "N", "Ga", "N", "Ga", "N", "Ga", "N", "Ga", "N", "Ga", "N", "Ga", "N", "Ga", "N", "Ga", "N", "Ga", "N", "Ga", "N", "Ga", "N", "Ga", "N", "Ga", "N", "Ga", "N", "Ga", "N", "Ga", "N", "Ga", "N", "Ga", "N", "Ga", "N", "Ga", "N", "Ga", "Ga", "Ga", "Ga", "N", "N", "N", "N", "N", "N", "N", "N", "Ga", "Ga", "Ga", "Ga", "Ga", "Ga", "Ga", "Ga", "N", "N", "N", "N", "N", "N", "Ga", "Ga", "N", "N", "Ga", "Ga", "B", "B", "B", "B", "Ni", "Ni", "Ni", "Ni", "Ni", "B", "B", "B", "B", "Ni", "Ni", "Ni", "Ni", "Ni", "Ni", "Ni", "B", "B", "B", "B", "Ni", "Ni", "Ni", "Ni", "B", "B", "B", "B", "Ni", "Ni", "Ni", "Ni", "Ni", "Ni", "Ni", "Ni", "B", "B", "B", "B", "Ni", "Ni", "Ni", "Ni", "B", "B", "B", "B", "Ni", "Ni", "Ni", "Ni", "B", "B", "B", "B", "Ni", "Ni", "Ni", "Ni", "Ni", "Ni", "Ni", "Ni", "B", "B", "B", "B", "Ni", "Ni", "Ni", "Ni", "B", "B", "B", "B", "Ni", "Ni", "Ni", "Ni", "B", "B", "B", "B", "Ni", "Ni", "Ni", "Ni", "Ni", "Ni", "Ni", "Ni", "B", "B", "B", "B"], "cartesian_positions_angstrom": [[-0.874, 8.43, -14.509], [-4.087, 5.808, -14.444], [3.878, 7.109, -14.391], [0.806, 4.48, -14.283], [0.552, 6.58, -14.244], [5.242, 5.305, -14.229], [-2.764, 4.004, -14.204], [2.059, 2.768, -14.138], [0.108, 2.005, -13.97], [-1.378, 5.559, -13.89], [1.718, 8.409, -13.847], [3.303, 4.493, -13.837], [-2.746, 7.458, -12.871], [-1.447, 9.242, -12.723], [-4.634, 6.616, -12.603], [-5.902, 4.981, -12.586], [1.987, 6.226, -12.57], [-3.078, 2.691, -12.567], [0.142, 5.374, -12.486], [-0.09, 7.536, -12.477], [-3.282, 4.898, -12.375], [4.656, 6.075, -12.371], [1.317, 3.362, -12.083], [0.033, 1.754, -12.059], [-1.487, 6.066, -11.962], [-1.26, 3.304, -11.976], [1.721, 8.13, -11.605], [-1.628, 7.766, -11.277], [1.586, 5.219, -10.188], [-4.793, 5.221, -10.171], [4.793, 5.21, -10.166], [1.616, 8.421, -10.16], [1.581, 3.297, -10.1], [-1.567, 3.313, -10.042], [-1.616, 5.227, -10.012], [-1.62, 8.397, -10.004], [3.192, 5.834, -9.232], [3.245, 7.78, -9.227], [0.006, 0.626, -9.205], [0.015, 2.61, -9.211], [0.035, 5.848, -9.172], [-3.254, 5.846, -9.162], [3.089, 2.597, -9.164], [0.043, 7.764, -9.154], [3.183, 5.194, -7.365], [0.005, 10.394, -7.35], [-3.194, 3.224, -7.376], [0.016, 5.175, -7.342], [-3.209, 5.18, -7.332], [0.013, 8.438, -7.353], [0.006, 3.223, -7.346], [3.178, 3.241, -7.34], [4.778, 5.83, -6.452], [-1.595, 5.828, -6.45], [1.6, 5.834, -6.434], [-4.79, 5.834, -6.422], [-1.595, 2.595, -6.442], [-1.595, 7.788, -6.441], [1.603, 7.786, -6.429], [1.59, 2.596, -6.416], [1.597, 5.195, -4.591], [1.594, 3.241, -4.59], [-1.594, 5.195, -4.598], [-1.596, 3.237, -4.605], [4.782, 5.195, -4.601], [-1.593, 8.431, -4.607], [-4.784, 5.192, -4.586], [1.595, 8.431, -4.6], [0.0, 2.599, -3.682], [0.0, 0.642, -3.682], [-3.188, 2.599, -3.682], [3.188, 5.836, -3.682], [3.188, 2.599, -3.682], [-3.188, 5.836, -3.682], [0.0, 7.792, -3.682], [0.0, 5.836, -3.682], [3.188, 5.196, -1.841], [3.188, 3.239, -1.841], [0.0, 5.196, -1.841], [0.0, 3.239, -1.841], [0.0, 0.002, -1.841], [0.0, 8.433, -1.841], [-3.188, 5.196, -1.841], [-3.188, 3.239, -1.841], [1.594, 2.599, -0.92], [-4.783, 5.836, -0.92], [-1.594, 2.599, -0.92], [4.783, 5.836, -0.92], [-1.594, 7.792, -0.92], [-1.594, 5.836, -0.92], [1.594, 7.792, -0.92], [1.594, 5.836, -0.92], [4.783, 5.196, 0.92], [-1.594, 8.433, 0.92], [1.594, 5.196, 0.92], [1.594, 3.239, 0.92], [-4.783, 5.196, 0.92], [1.594, 8.433, 0.92], [-1.594, 5.196, 0.92], [-1.594, 3.239, 0.92], [3.188, 2.599, 1.841], [-3.188, 5.836, 1.841], [0.0, 2.599, 1.841], [0.0, 0.642, 1.841], [0.0, 7.792, 1.841], [0.0, 5.836, 1.841], [-3.188, 2.599, 1.841], [3.188, 5.836, 1.841], [0.0, 0.002, 3.682], [0.0, 8.433, 3.682], [3.188, 5.196, 3.682], [3.188, 3.239, 3.682], [-3.188, 5.196, 3.682], [-3.188, 3.239, 3.682], [0.0, 5.196, 3.682], [0.0, 3.239, 3.682], [-1.594, 7.793, 4.6], [-1.596, 5.833, 4.614], [1.595, 2.6, 4.588], [-4.782, 5.84, 4.591], [1.596, 7.792, 4.585], [1.594, 5.839, 4.591], [-1.594, 2.602, 4.603], [4.782, 5.837, 4.607], [-4.78, 5.195, 6.407], [1.596, 5.196, 6.411], [4.778, 5.197, 6.436], [-1.596, 5.194, 6.449], [1.598, 8.437, 6.428], [1.595, 3.242, 6.432], [-1.594, 8.431, 6.456], [-1.595, 3.236, 6.464], [0.016, 0.645, 7.339], [0.012, 5.836, 7.348], [3.175, 5.831, 7.352], [-3.209, 5.841, 7.365], [0.018, 7.786, 7.339], [-3.201, 7.798, 7.354], [3.174, 7.784, 7.354], [0.017, 2.602, 7.356], [0.028, 10.364, 9.138], [-3.261, 5.191, 9.175], [0.106, 5.208, 9.174], [3.126, 5.187, 9.19], [0.048, 8.426, 9.194], [3.163, 3.233, 9.208], [-3.234, 3.262, 9.205], [0.048, 3.265, 9.206], [4.784, 5.869, 9.919], [-1.582, 5.837, 9.98], [-1.57, 7.876, 10.083], [-1.595, 2.755, 10.068], [-4.825, 5.85, 10.19], [1.615, 5.836, 10.184], [1.605, 7.782, 10.262], [1.602, 2.681, 10.273], [4.861, 6.027, 11.308], [-1.604, 5.545, 11.346], [-5.007, 5.506, 11.636], [-1.888, 8.235, 12.124], [1.615, 5.273, 12.119], [-0.006, 9.042, 12.282], [-3.182, 6.502, 12.402], [-1.512, 2.541, 12.378], [-3.89, 3.825, 12.499], [2.821, 3.464, 12.524], [-0.251, 0.811, 12.586], [1.28, 7.336, 12.643], [-1.95, 4.601, 12.68], [1.047, 2.528, 12.712], [-0.629, 6.548, 12.798], [4.217, 5.039, 12.858], [2.909, 6.888, 13.789], [-5.057, 5.528, 13.848], [-0.282, 4.285, 13.811], [-2.005, 8.107, 14.078], [0.985, 6.006, 14.032], [-2.283, 3.45, 14.101], [-0.608, 9.912, 14.216], [2.465, 2.116, 14.262], [2.23, 4.319, 14.32], [0.697, 8.177, 14.436], [-0.847, 1.622, 14.438], [-2.514, 5.531, 14.479], [0.635, 4.788, 15.518], [-0.906, 8.66, 15.616], [-2.52, 2.169, 15.504], [-4.145, 6.041, 15.597], [1.041, 2.619, 15.803], [-0.57, 6.475, 15.833], [4.209, 5.152, 15.791], [-3.75, 3.847, 15.834], [-1.266, 3.849, 16.098], [-2.883, 7.736, 16.271], [1.928, 6.441, 16.053], [-6.046, 5.163, 16.136], [-0.916, 1.672, 16.412], [-2.506, 5.543, 16.447], [2.287, 4.293, 16.355], [0.716, 8.139, 16.423], [0.675, 4.785, 17.527], [-0.889, 8.68, 17.596], [-2.531, 2.171, 17.534], [-4.129, 6.04, 17.598], [2.05, 3.087, 17.796], [0.487, 6.959, 17.808], [5.247, 5.673, 17.807], [-2.709, 4.356, 17.821], [0.065, 2.297, 18.063], [-1.525, 6.195, 18.083], [3.254, 4.881, 18.055], [1.662, 8.785, 18.088], [0.133, 5.807, 19.199], [4.899, 4.524, 19.226], [-3.058, 3.204, 19.206], [1.712, 1.921, 19.216], [-1.196, 4.089, 19.468], [-2.794, 7.983, 19.463], [1.994, 6.685, 19.473], [-5.983, 5.389, 19.477], [1.393, 4.008, 19.775], [-0.203, 7.913, 19.837], [4.582, 6.612, 19.79], [-3.388, 5.31, 19.833], [0.064, 2.283, 20.067], [-1.52, 6.189, 20.071], [3.255, 4.884, 20.065], [1.659, 8.792, 20.082], [0.144, 5.803, 21.192], [4.908, 4.537, 21.233], [-3.058, 3.196, 21.196], [1.719, 1.925, 21.214], [-1.864, 5.033, 21.457], [2.907, 3.738, 21.477], [1.315, 7.633, 21.474], [-0.278, 1.133, 21.5], [-0.47, 3.324, 21.711], [-2.08, 7.24, 21.707], [2.707, 5.92, 21.72], [-5.27, 4.649, 21.728], [1.097, 6.435, 22.865], [5.875, 5.125, 22.939], [-2.086, 3.839, 22.828], [2.697, 2.548, 22.878], [1.468, 4.236, 23.164], [-0.121, 8.152, 23.108], [-1.719, 1.656, 23.17], [-3.321, 5.544, 23.134], [-0.827, 5.544, 23.424], [3.968, 4.249, 23.516], [2.36, 8.129, 23.444], [0.767, 1.603, 23.473], [-0.431, 3.349, 23.717], [-2.087, 7.228, 23.709], [2.716, 5.946, 23.717], [-5.226, 4.637, 23.736]]}, "structure_relaxed_in_r2scan": {"lattice_angstrom": [[6.377, 5.194, 0.0], [-6.377, 5.194, 0.0], [5.175, 0.695, 39.283]], "species": ["Ni", "Ni", "Ni", "Ni", "B", "B", "B", "B", "Ni", "Ni", "Ni", "Ni", "Ni", "B", "B", "Ni", "Ni", "B", "B", "Ni", "Ni", "Ni", "Ni", "B", "B", "Ni", "B", "B", "Ga", "Ga", "Ga", "N", "N", "N", "Ga", "N", "N", "Ga", "N", "Ga", "N", "N", "Ga", "Ga", "Ga", "Ga", "N", "Ga", "Ga", "N", "N", "N", "N", "N", "N", "N", "Ga", "Ga", "Ga", "Ga", "Ga", "N", "Ga", "N", "Ga", "N", "Ga", "N", "Ga", "N", "Ga", "N", "Ga", "N", "Ga", "N", "Ga", "N", "Ga", "N", "Ga", "N", "Ga", "N", "Ga", "N", "Ga", "N", "Ga", "N", "Ga", "N", "Ga", "N", "Ga", "N", "Ga", "N", "Ga", "N", "Ga", "N", "Ga", "N", "Ga", "N", "Ga", "N", "Ga", "N", "Ga", "N", "Ga", "N", "Ga", "N", "Ga", "N", "Ga", "N", "Ga", "N", "Ga", "N", "Ga", "Ga", "Ga", "Ga", "N", "N", "N", "N", "N", "N", "N", "N", "Ga", "Ga", "Ga", "Ga", "Ga", "Ga", "Ga", "Ga", "N", "N", "N", "N", "N", "N", "Ga", "Ga", "N", "N", "Ga", "Ga", "B", "B", "B", "B", "Ni", "Ni", "Ni", "Ni", "Ni", "B", "B", "B", "B", "Ni", "Ni", "Ni", "Ni", "Ni", "Ni", "Ni", "B", "B", "B", "B", "Ni", "Ni", "Ni", "Ni", "B", "B", "B", "B", "Ni", "Ni", "Ni", "Ni", "Ni", "Ni", "Ni", "Ni", "B", "B", "B", "B", "Ni", "Ni", "Ni", "Ni", "B", "B", "B", "B", "Ni", "Ni", "Ni", "Ni", "B", "B", "B", "B", "Ni", "Ni", "Ni", "Ni", "Ni", "Ni", "Ni", "Ni", "B", "B", "B", "B", "Ni", "Ni", "Ni", "Ni", "B", "B", "B", "B", "Ni", "Ni", "Ni", "Ni", "B", "B", "B", "B", "Ni", "Ni", "Ni", "Ni", "Ni", "Ni", "Ni", "Ni", "B", "B", "B", "B"], "cartesian_positions_angstrom": [[-0.916, 8.396, -14.499], [-4.098, 5.782, -14.44], [3.851, 7.092, -14.393], [0.786, 4.478, -14.271], [0.517, 6.587, -14.219], [5.205, 5.306, -14.212], [-2.777, 3.967, -14.151], [2.045, 2.755, -14.108], [0.097, 1.97, -13.96], [-1.459, 5.531, -13.876], [1.663, 8.426, -13.865], [3.278, 4.497, -13.8], [-2.747, 7.444, -12.876], [-1.456, 9.264, -12.71], [-4.648, 6.596, -12.603], [-5.962, 4.997, -12.512], [1.982, 6.268, -12.555], [-3.113, 2.724, -12.58], [0.121, 5.485, -12.557], [-0.091, 7.583, -12.452], [-3.417, 4.863, -12.337], [4.614, 6.114, -12.364], [1.315, 3.302, -12.081], [-0.006, 1.779, -12.055], [-1.462, 6.072, -11.943], [-1.284, 3.378, -11.975], [1.737, 8.272, -11.614], [-1.635, 7.747, -11.276], [1.603, 5.236, -10.231], [-4.779, 5.24, -10.181], [4.807, 5.213, -10.187], [1.621, 8.43, -10.137], [1.585, 3.311, -10.092], [-1.562, 3.318, -10.029], [-1.608, 5.236, -10.018], [-1.622, 8.399, -10.008], [3.208, 5.834, -9.236], [3.245, 7.778, -9.229], [0.015, 0.641, -9.207], [0.021, 2.623, -9.211], [0.049, 5.851, -9.171], [-3.245, 5.859, -9.152], [3.092, 2.607, -9.163], [0.048, 7.77, -9.158], [3.19, 5.198, -7.377], [0.009, 10.399, -7.359], [-3.189, 3.228, -7.373], [0.025, 5.18, -7.351], [-3.204, 5.183, -7.336], [0.016, 8.442, -7.352], [0.01, 3.23, -7.341], [3.182, 3.246, -7.336], [4.784, 5.834, -6.45], [-1.588, 5.831, -6.449], [1.609, 5.836, -6.434], [-4.786, 5.836, -6.419], [-1.591, 2.597, -6.444], [-1.591, 7.789, -6.444], [1.606, 7.787, -6.433], [1.594, 2.597, -6.418], [1.598, 5.196, -4.596], [1.594, 3.242, -4.587], [-1.593, 5.195, -4.603], [-1.596, 3.238, -4.602], [4.782, 5.195, -4.606], [-1.592, 8.431, -4.604], [-4.785, 5.192, -4.59], [1.596, 8.432, -4.597], [0.0, 2.599, -3.682], [0.0, 0.642, -3.682], [-3.188, 2.599, -3.682], [3.188, 5.836, -3.682], [3.188, 2.599, -3.682], [-3.188, 5.836, -3.682], [0.0, 7.792, -3.682], [0.0, 5.836, -3.682], [3.188, 5.196, -1.841], [3.188, 3.239, -1.841], [0.0, 5.196, -1.841], [0.0, 3.239, -1.841], [0.0, 0.002, -1.841], [0.0, 8.433, -1.841], [-3.188, 5.196, -1.841], [-3.188, 3.239, -1.841], [1.594, 2.599, -0.92], [-4.783, 5.836, -0.92], [-1.594, 2.599, -0.92], [4.783, 5.836, -0.92], [-1.594, 7.792, -0.92], [-1.594, 5.836, -0.92], [1.594, 7.792, -0.92], [1.594, 5.836, -0.92], [4.783, 5.196, 0.92], [-1.594, 8.433, 0.92], [1.594, 5.196, 0.92], [1.594, 3.239, 0.92], [-4.783, 5.196, 0.92], [1.594, 8.433, 0.92], [-1.594, 5.196, 0.92], [-1.594, 3.239, 0.92], [3.188, 2.599, 1.841], [-3.188, 5.836, 1.841], [0.0, 2.599, 1.841], [0.0, 0.642, 1.841], [0.0, 7.792, 1.841], [0.0, 5.836, 1.841], [-3.188, 2.599, 1.841], [3.188, 5.836, 1.841], [0.0, 0.002, 3.682], [0.0, 8.433, 3.682], [3.188, 5.196, 3.682], [3.188, 3.239, 3.682], [-3.188, 5.196, 3.682], [-3.188, 3.239, 3.682], [0.0, 5.196, 3.682], [0.0, 3.239, 3.682], [-1.595, 7.793, 4.604], [-1.596, 5.835, 4.611], [1.594, 2.6, 4.59], [-4.781, 5.84, 4.589], [1.595, 7.791, 4.589], [1.594, 5.839, 4.59], [-1.594, 2.601, 4.604], [4.783, 5.838, 4.603], [-4.777, 5.194, 6.409], [1.597, 5.198, 6.418], [4.778, 5.197, 6.438], [-1.597, 5.196, 6.45], [1.599, 8.436, 6.426], [1.594, 3.245, 6.427], [-1.595, 8.433, 6.454], [-1.596, 3.239, 6.458], [0.018, 0.65, 7.329], [0.009, 5.84, 7.343], [3.18, 5.835, 7.349], [-3.207, 5.843, 7.362], [0.016, 7.789, 7.348], [-3.204, 7.801, 7.362], [3.176, 7.786, 7.362], [0.016, 2.606, 7.358], [0.034, 10.37, 9.131], [-3.251, 5.195, 9.18], [0.099, 5.211, 9.178], [3.128, 5.189, 9.194], [0.046, 8.434, 9.189], [3.155, 3.237, 9.203], [-3.227, 3.264, 9.203], [0.042, 3.268, 9.195], [4.79, 5.868, 9.928], [-1.581, 5.839, 9.993], [-1.576, 7.884, 10.096], [-1.592, 2.74, 10.082], [-4.824, 5.847, 10.179], [1.613, 5.837, 10.157], [1.609, 7.782, 10.274], [1.591, 2.698, 10.286], [4.9, 5.982, 11.33], [-1.594, 5.544, 11.368], [-4.964, 5.493, 11.627], [-1.874, 8.208, 12.13], [1.634, 5.3, 12.133], [0.007, 9.051, 12.28], [-3.136, 6.499, 12.426], [-1.462, 2.527, 12.373], [-3.88, 3.791, 12.438], [2.853, 3.412, 12.57], [-0.234, 0.806, 12.583], [1.281, 7.326, 12.644], [-1.934, 4.586, 12.684], [1.077, 2.501, 12.672], [-0.614, 6.535, 12.816], [4.236, 4.998, 12.87], [2.932, 6.879, 13.754], [-5.016, 5.516, 13.829], [-0.248, 4.253, 13.816], [-1.972, 8.09, 14.103], [1.004, 5.994, 14.023], [-2.264, 3.442, 14.072], [-0.583, 9.89, 14.212], [2.481, 2.109, 14.264], [2.242, 4.294, 14.328], [0.7, 8.169, 14.438], [-0.851, 1.574, 14.434], [-2.51, 5.507, 14.486], [0.628, 4.772, 15.513], [-0.902, 8.644, 15.631], [-2.528, 2.168, 15.478], [-4.151, 6.025, 15.599], [1.033, 2.612, 15.812], [-0.58, 6.47, 15.856], [4.2, 5.139, 15.82], [-3.773, 3.838, 15.858], [-1.273, 3.838, 16.078], [-2.893, 7.732, 16.275], [1.921, 6.428, 15.999], [-6.055, 5.17, 16.118], [-0.933, 1.686, 16.4], [-2.518, 5.531, 16.444], [2.273, 4.293, 16.355], [0.709, 8.13, 16.423], [0.644, 4.793, 17.517], [-0.909, 8.691, 17.603], [-2.575, 2.156, 17.516], [-4.15, 6.042, 17.597], [1.996, 3.093, 17.789], [0.428, 6.965, 17.816], [5.185, 5.678, 17.798], [-2.766, 4.357, 17.817], [0.033, 2.287, 18.064], [-1.554, 6.183, 18.093], [3.213, 4.87, 18.066], [1.637, 8.764, 18.095], [0.13, 5.798, 19.202], [4.883, 4.517, 19.23], [-3.055, 3.194, 19.202], [1.702, 1.904, 19.217], [-1.202, 4.095, 19.496], [-2.802, 7.979, 19.483], [1.984, 6.694, 19.504], [-5.987, 5.391, 19.492], [1.383, 4.0, 19.75], [-0.206, 7.913, 19.83], [4.571, 6.606, 19.754], [-3.393, 5.307, 19.83], [0.061, 2.287, 20.07], [-1.516, 6.189, 20.084], [3.248, 4.89, 20.07], [1.659, 8.806, 20.084], [0.168, 5.805, 21.196], [4.932, 4.561, 21.231], [-3.045, 3.198, 21.195], [1.741, 1.938, 21.21], [-1.818, 5.03, 21.475], [2.948, 3.744, 21.49], [1.359, 7.632, 21.484], [-0.23, 1.132, 21.514], [-0.457, 3.308, 21.723], [-2.062, 7.249, 21.713], [2.73, 5.912, 21.73], [-5.248, 4.644, 21.743], [1.104, 6.443, 22.874], [5.88, 5.137, 22.954], [-2.084, 3.851, 22.835], [2.695, 2.561, 22.887], [1.465, 4.262, 23.182], [-0.129, 8.17, 23.12], [-1.726, 1.671, 23.202], [-3.33, 5.565, 23.169], [-0.834, 5.576, 23.42], [3.97, 4.259, 23.505], [2.35, 8.153, 23.431], [0.76, 1.631, 23.47], [-0.446, 3.384, 23.725], [-2.092, 7.261, 23.711], [2.715, 5.971, 23.722], [-5.236, 4.664, 23.758]]}}], "notes_on_the_results": {"notes": ["the search could add or remove atoms at the chemical potentials given, as if from a reservoir, and the interface energy includes what that gained; had the two crystals been their only source, with pure elements left over, the same cells would give 1.77 J/m², or less if those elements reacted in turn"]}, "run_times": ["structure search with the learned potential PET-MAD, 2 runs (115 to 256 atoms): 486 to 1,149 s each on 16 vCPUs (Intel Xeon).", "r²SCAN relaxation in our DFT code, 2 runs (115 to 256 atoms): 131 to 314 s each on 16 vCPUs (AMD EPYC).", "r²SCAN single point in our DFT code (115 atoms): 409 s on 16 vCPUs (AMD EPYC).", "r²SCAN single point in our DFT code (256 atoms): 197 s on 60 vCPUs (AMD EPYC)."]}